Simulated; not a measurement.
{"formula": "NaF", "space_group": "Fm-3m", "property": "Seebeck coefficient against doping and temperature", "of": {"carriers": "electrons"}, "method": {"name": "Boltzmann equation at a constant relaxation time, on HSE06's bands with spin–orbit coupling, as our own script fitted them to its levels and r²SCAN's", "program": "The DFT code and BoltzTraP2 26.3.1", "known_error": "In our only tests with gaps over 1 eV in r²SCAN, on three oxides and TiCoSb, whose gaps reach 2.2 eV, it fell short of all 14 measured coefficients, typically by a third."}, "notes": ["BoltzTraP2 interpolated the bands from 89 k-points that symmetry leaves distinct, and misses further points near the edges by about 1 meV.", "Each mass is that of one parabolic band with as many electrons and the same conductivity or Seebeck coefficient.", "While one sign of carrier conducts, the coefficient depends on how the relaxation time changes with energy, and not on its length. The second set of values has scattering in proportion to the density of states, which in doped crystals missed measurements by more, nearly always falling short, and sometimes had the wrong sign.", "The highest power factor is sought among the dopings of 10¹⁷ to 10²¹ per cm³ that give the coefficient the carriers' own sign, and leave the Fermi level within 0.5 eV of the gap.", "Doping only moves the Fermi level in the static crystal's bands, which is crude at 10²¹ per cm³. Phonon drag and polarons are left out, and whether the crystal can be so doped or so heated isn't calculated.", "The remaining notes are on the crystal's structure and ground state.", "The gap of a halide in r²SCAN is typically 25 to 35% too narrow, by our tests."], "caution": "Some of these results are doubtful; see the notes after them.", "structure": {"cell": {"a": 4.594}, "sites": [["Na", "4a", 0, 0, 0], ["F", "4b", 0.5, 0.5, 0.5]], "relaxed_in": "r²SCAN", "starting_structure": "a measured one from the Crystallography Open Database"}, "values": {"net_doping_per_cm3": [1e+18, 1e+19, 1e+20, 1e+21], "seebeck_coefficient_microvolt_per_K": {"300 K": [-421, -229, -77, null], "600 K": [-510, -314, -136, null], "900 K": [-563, -366, -180, null]}, "seebeck_coefficient_with_scattering_by_density_of_states_microvolt_per_K": {"300 K": [-373, -186, -52, null], "600 K": [-464, -270, -101, null], "900 K": [-516, -320, -139, null]}, "conductivity_over_relaxation_time_1e18_per_ohm_m_s": {"300 K": [0.049, 0.49, 4.8, null], "600 K": [0.049, 0.48, 4.8, null], "900 K": [0.048, 0.48, 4.7, null]}, "fermi_level_above_the_conduction_band_bottom_eV": {"300 K": [-0.06, 0.01, 0.13, null], "600 K": [-0.18, -0.05, 0.12, null], "900 K": [-0.31, -0.13, 0.09, null]}, "conductivity_mass_in_electron_masses": {"300 K": [0.57, 0.57, 0.58, null], "600 K": [0.58, 0.58, 0.59, null], "900 K": [0.59, 0.59, 0.6, null]}, "seebeck_mass_in_electron_masses": {"300 K": [0.57, 0.57, 0.57, null], "600 K": [0.57, 0.57, 0.57, null], "900 K": [0.57, 0.57, 0.58, null]}, "highest_power_factor_over_relaxation_time_1e10_W_per_m_K2_s": {"300 K": 3.2, "600 K": 8.9, "900 K": 16}, "doping_at_that_power_factor_per_cm3": {"300 K": 4e+19, "600 K": 1e+20, "900 K": 2e+20}, "seebeck_coefficient_at_that_power_factor_microvolt_per_K": {"300 K": -130, "600 K": -131, "900 K": -132}, "gap_of_these_bands_eV": 8.61}, "ground_state": {"method": "r²SCAN", "program": "dft", "energy_above_hull_meV_per_atom": 0, "magnetic_order": "none"}, "notes_on_the_results": {"notes": ["The bands are r²SCAN's, corrected by a fit to HSE06's own levels at 64 k-points. Near the edges the fit misses a point that is left out of it by about 1 meV, on average.", "The bands have a gap of 8.61 eV, against a gap of 7.26 eV in r²SCAN with spin–orbit coupling.", "Within 0.3 eV of their bottom, the conduction bands have minima at Γ (one valley).", "A null Seebeck coefficient at one doping is where the Fermi level would lie over 0.5 eV beyond the gap, which wasn't calculated."]}, "run_times": {"this_property": ["r²SCAN+SOC single point with band energies, 4 runs (2 atoms, 7×7×7 k-mesh): from 5 s (bands at 7 k-points) to 6 s (bands at 16 k-points) on 4 vCPUs (Intel Xeon), summing to 23 s.", "Gaussian-process model of a hybrid's correction to the bands, 3 runs: 1 to 2 s each on 4 vCPUs (AMD EPYC), summing to 5 s.", "HSE06+SOC single point with band energies, 2 runs (2 atoms, 6×6×6 k-mesh, light settings): 9 s (bands at 20 k-points) and 17 s (bands at 28 k-points) on 16 vCPUs (Intel Xeon).", "BoltzTraP2, band interpolation and Boltzmann transport (2 atoms, 4 bands, 89 irreducible k-points): 14 s on 4 vCPUs (AMD EPYC).", "BoltzTraP2, band interpolation and search for valleys (2 atoms, 4 bands, 89 irreducible k-points): 5 s on 4 vCPUs (AMD EPYC).", "Together these used 10 vCPU-minutes."]}}